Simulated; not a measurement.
{"formula": "CaPtP", "space_group": "I4_1md", "property": "orbital make-up of the electronic states", "method": {"name": "r²SCAN, with Löwdin's projections of the states", "program": "our DFT code", "known_error": "In our tests on 61 crystals, our DFT code and VASP agreed within 0.05 eV on a centre and 1 point on a share nine times in ten, but another choice of orbitals often changes a share by 10 to 60% of itself, and typically moves a centre by 0.1 eV, or by 0.3 for an early metal's d and 0.7 for a metal's p."}, "notes": ["Our DFT code projects the states on free atoms' orbitals, made orthogonal by Löwdin's method, and our own script averages over energy, so counts and shares are approximate.", "A shell's centre is the mean energy of the middle 80% of its filled states, over all its element's atoms, and its marks are the means around their 10% and 90% points. Its count includes its share of the bonds, so a formally empty shell has one too.", "Energies are from the Fermi level, and states are counted down to −12 eV, or −17 for P 3p. A shell may have gaps between its marks, so its centre is a mean and needn't be a level. Weight in a distant band can pull a mark far out, and the centre too.", "Densities of states are of both spins, and are converged to about 5%, except beside narrow peaks and in dips. Those at the Fermi level are averaged over about 0.1 eV, so beside a steep edge they take in its tail.", "The rest of the states lies in shells that aren't named, such as most elements' outer s, or in no orbital, as between the atoms. Most metals' empty p shells aren't projected on, so their neighbours' counts and shares take in part of that weight.", "The empty d shell of Ca is projected on for the shares, and not for the counts.", "The d shell of Ca is wide enough to take in part of the neighbours' states, so its weight at the Fermi level can be too high.", "These states are calculated without spin–orbit coupling, which would split Pt 5d."], "caution": "The crystal's structure or ground state is in some doubt; see the notes after the results.", "values": {"filled_shells": {"Pt 5d": {"electrons_per_atom": 9.1, "centre_eV": -3.79, "lower_mark_eV": -5.8, "upper_mark_eV": -1.8}, "P 3p": {"electrons_per_atom": 4.1, "centre_eV": -3.78, "lower_mark_eV": -6.3, "upper_mark_eV": -0.7}}, "states_at_the_fermi_level_per_eV_per_atom": 0.31, "mean_states_per_eV_per_atom_in_ranges_from_the_fermi_level": {"−1.5 to 0 eV": 0.48, "−0.3 to 0 eV": 0.35, "0 to 0.3 eV": 0.29, "0 to 1.5 eV": 0.32}, "shares_at_the_fermi_level_percent": {"P 3p": 41, "Pt 5d": 30, "Ca 3d": 17, "the rest": 12}, "states_at_the_fermi_level_per_eV_per_atom_of_its_element": {"Ca 3d": 0.16, "Pt 5d": 0.27, "P 3p": 0.38}}, "structure": {"cell": {"a": 4.063, "c": 14.188}, "sites": [["Ca", "4a", 0, 0, 0], ["Pt", "4a", 0, 0, 0.4154], ["P", "4a", 0, 0, 0.581]], "relaxed_in": "r²SCAN", "starting_structure": "a calculated one from the Alexandria database"}, "ground_state": {"method": "r²SCAN", "program": "our DFT code", "energy_above_hull_meV_per_atom": 16, "magnetic_order": "none"}, "notes_on_the_results": {"notes": ["Within 1.5 eV of the Fermi level the density of states, per eV and atom and averaged over about 0.1 eV, is highest (0.62) at −1.40 eV. Within 1.5 eV of the Fermi level it is lowest (0.28) at +1.30 eV.", "The remaining notes are on the crystal's structure and ground state.", "The crystal lies 16 meV per atom above another structure of this formula, one from the Materials Project in space group Pmc2_1."]}, "run_times": {"this_property": ["Our DFT code, r²SCAN single point with density of states, 2 runs (6 atoms, 9×9×9 k-mesh, 17×17×17 k-mesh for the density of states): 19 to 34 s each on 16 vCPUs (Intel Xeon).", "Of these, the runs added for the analysis of the shells (methods run: r²SCAN) used 9.1 vCPU-minutes.", "Of these, the runs added for the analysis of the Fermi level (methods run: r²SCAN) used 5.1 vCPU-minutes.", "A calculation may also rest on runs that weren't added for it."]}}